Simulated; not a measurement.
{"material": "amorphous SiO₂/largely crystalline HfO₂ with an oxide layer of 50% Hg and 50% Lu", "family": "dipole layers between amorphous silica and largely crystalline hafnia", "design": {"dopant": "Lu", "codopant": "Hg", "share": 50}, "added_cations_1e14_per_cm2": {"Hg": 3.63, "Lu": 3.63}, "method": "Learned potentials made this structure. NEP89 quenched the two films, and PET-MAD relaxed them, and then, with every mass set to 25 u, melted the middle of the stack at 5000 K, held it at 3200 K for 4.5 ps, cooled it to 1400 K in 9 ps and then to 100 K, and relaxed it. r²SCAN at 500 eV (PAW, Γ point, dipole correction) then relaxed it for up to 12 steps, towards 0.12 eV/Å. Atoms tagged 0 stayed where the potentials put them, and those tagged 2 moved as one body. The undoped stacks' and crystalline oxides' values were calculated beforehand in the DFT code, with the same PAW files. A threshold shift is the vacuum step of a blank, which is the same stack with a layer of HfO₂, less this stack's.", "check_against_measurements": "This method missed its check: for six elements, differences between mean shifts were 0.32 V off, where 0.25 was allowed and predicting no change gives 0.44. That supports a large change's direction, and not its size. The other quantities are unchecked. No measured shift was compared for Hg. No measured shift was compared for Lu.", "limits": "There is no silicon channel, gate metal or fixed charge, and the layer was put at the interface by hand. The potentials have no explicit long-range electrostatics. PET-MAD's energies favour large dipoles more than r²SCAN's do, so it probably exaggerates differences between layers. The slab's free faces can set its gap. The melt's height is fixed by an assumed volume for each oxide, which the added thickness mostly repeats.", "note": "This is one small glass. Its step scatters from glass to glass by 0.6 to 1.2 V, depending on the layer, so only the mean of many is a prediction. A state's shares are as the DFT code divides it among the atoms, and another division would give other shares.", "zero_of_the_shifts": "The blank only adds HfO₂ to HfO₂, which should shift nothing, yet its vacuum step lies 0.26 ± 0.05 V from that of the stack with no layer, for an unknown cause. So the zero of these shifts is unsure by about that much, and those from the blank were mostly more negative than the measured ones.", "left_out_of_the_mean_because": "the gap was under 0.2 eV", "r2SCAN": {"vacuum_step_hafnia_less_silica_eV": 0.032, "slab_gap_eV": 0.019, "highest_filled_state_shares": {"O": 0.92, "Si": 0.0, "Hf": 0.03, "Hg": 0.02, "Lu": 0.02}, "lowest_empty_state_shares": {"O": 0.9, "Si": 0.0, "Hf": 0.03, "Hg": 0.04, "Lu": 0.02}, "threshold_shift_V": -1.123, "largest_force_left_eV_per_angstrom": 0.117, "dopants": {"Hg": {"effective_coordination_number": 3.16, "oxygen_bond_angstrom": 2.362, "share_of_its_oxygens_on_Si": 0.9, "share_of_its_oxygens_on_Hf": 0.4}, "Lu": {"effective_coordination_number": 5.68, "oxygen_bond_angstrom": 2.226, "share_of_its_oxygens_on_Si": 0.35, "share_of_its_oxygens_on_Hf": 0.78}}, "Si_O_Si_bridges": 41, "oxygens_on_one_Si": 13, "O_O_bonds": 0}, "structure_from_the_learned_potentials": {"cell_angstrom": [10.5, 10.5, 29.0], "elements": "O O O Si O O Si Si O O O O O O Si O O Si Si O O O Si O O Si Si Si Si O O O Si Si O O O O O O O O O Si O Si O O O O O O Si Si Si O Si O Si O Si O O Si O Si Si O O O O O O O Hf Hf O O O Hf O O O Hf O Hf Hf O O O O Hf O Hf O O Hf O Hf O Hf O O Hf O Hf O O O O O O Hf O O O O Hf Hf Hf O O O O O Hf O Hf O O O Hf Hf Hf O O Hf O Hf O O O O O Hg Hg O Lu O O O Lu O O Hg Hg Lu Lu O O O O", "tags": "010101000100110001111001111100000010100001110011001100111000000011110011212111122111122221111111211112222122122221112211222111121211211221221121111111111111111111", "positions_angstrom": [[1.491, 1.993, 8.731], [6.187, 4.078, 15.962], [9.067, 2.102, 5.225], [4.128, 7.493, 14.178], [9.126, 8.83, 7.383], [1.666, 6.005, 11.693], [10.117, 4.784, 8.107], [3.852, 3.66, 6.394], [1.049, 8.034, 7.45], [5.229, 8.601, 10.003], [8.272, 7.332, 5.382], [5.706, 0.946, 7.952], [7.026, 1.768, 10.015], [0.388, 10.131, 8.863], [5.2, 6.271, 7.009], [8.322, 10.027, 5.188], [3.523, 3.583, 7.954], [0.512, 0.956, 9.772], [7.665, 4.302, 16.568], [2.16, 4.115, 10.232], [7.604, 7.765, 10.801], [2.605, 4.09, 5.482], [10.39, 8.672, 8.385], [1.113, 0.392, 11.262], [9.559, 6.321, 11.813], [6.762, 1.312, 11.602], [6.711, 9.064, 10.444], [0.795, 4.812, 11.016], [1.323, 4.971, 5.856], [8.034, 4.657, 5.579], [4.728, 7.453, 6.003], [4.507, 6.543, 8.456], [7.152, 0.854, 8.703], [3.943, 8.838, 6.299], [2.848, 7.667, 10.128], [4.949, 4.838, 6.304], [10.316, 4.874, 9.674], [9.481, 3.463, 7.403], [6.614, 1.457, 5.506], [8.233, 0.871, 7.484], [0.058, 4.29, 5.117], [7.373, 9.819, 9.19], [0.199, 10.294, 13.672], [4.054, 7.958, 9.124], [1.112, 4.947, 7.484], [1.286, 8.006, 5.837], [9.805, 1.811, 10.246], [8.76, 4.331, 15.276], [4.82, 10.1, 5.872], [6.773, 6.34, 7.27], [0.192, 3.856, 12.097], [10.028, 7.677, 9.594], [9.26, 3.594, 5.786], [5.319, 1.043, 6.362], [2.277, 3.343, 8.892], [3.994, 7.141, 12.537], [0.612, 9.637, 12.285], [9.29, 6.03, 7.467], [9.034, 8.709, 5.758], [0.013, 8.662, 5.109], [8.076, 6.075, 6.386], [2.578, 8.879, 5.448], [1.52, 6.485, 5.359], [8.101, 0.973, 5.861], [6.694, 10.132, 11.652], [2.604, 7.31, 11.692], [9.21, 7.665, 11.011], [9.716, 9.038, 11.699], [3.565, 8.89, 7.878], [4.25, 2.17, 5.966], [0.316, 7.642, 15.647], [7.923, 1.859, 12.538], [6.813, 5.616, 23.185], [8.391, 0.297, 18.691], [4.101, 5.853, 23.285], [4.568, 9.018, 19.604], [8.268, 7.674, 18.822], [2.444, 1.917, 19.536], [0.032, 7.399, 20.066], [4.217, 1.95, 23.324], [8.125, 0.501, 23.327], [2.276, 4.584, 20.119], [7.787, 4.227, 20.173], [9.504, 9.107, 19.507], [9.164, 0.888, 15.928], [6.882, 7.544, 22.498], [1.319, 3.809, 21.716], [5.179, 7.566, 23.718], [10.398, 3.733, 23.304], [0.47, 2.077, 17.774], [5.388, 7.336, 15.136], [9.053, 5.875, 19.562], [0.623, 10.398, 20.011], [1.735, 3.734, 18.321], [8.13, 1.591, 21.034], [3.15, 7.438, 20.294], [9.475, 9.324, 23.12], [3.463, 10.274, 18.426], [3.981, 5.801, 19.513], [2.99, 7.92, 16.954], [1.528, 0.386, 18.258], [7.941, 8.302, 23.891], [8.228, 6.426, 21.354], [9.091, 5.353, 22.878], [5.608, 2.2, 21.891], [4.533, 1.977, 19.22], [2.631, 2.36, 22.242], [4.811, 5.64, 21.47], [8.173, 9.031, 16.257], [2.247, 5.266, 22.722], [2.896, 0.242, 23.484], [8.4, 9.257, 21.409], [6.303, 4.122, 21.736], [0.359, 2.504, 14.311], [3.297, 9.864, 21.182], [8.306, 2.979, 17.265], [10.174, 7.013, 23.364], [4.09, 9.18, 22.954], [7.369, 0.26, 16.988], [4.978, 2.487, 16.086], [4.548, 3.9, 23.799], [5.409, 0.261, 23.444], [7.936, 3.54, 22.783], [1.758, 8.526, 12.315], [3.665, 9.085, 14.236], [10.125, 2.791, 16.008], [5.524, 0.394, 20.039], [9.302, 2.045, 22.661], [1.736, 10.46, 16.237], [0.123, 0.596, 23.272], [3.506, 2.702, 17.414], [10.335, 9.612, 15.788], [6.745, 0.36, 21.818], [1.793, 6.548, 16.392], [5.352, 7.156, 18.903], [2.794, 7.594, 23.18], [1.604, 0.464, 21.751], [2.887, 5.416, 17.832], [1.21, 7.071, 21.973], [5.715, 9.014, 21.551], [0.137, 2.228, 21.101], [10.413, 5.31, 21.349], [0.752, 9.04, 22.087], [5.017, 3.822, 19.799], [4.435, 0.276, 13.226], [9.038, 5.381, 13.547], [5.566, 0.649, 15.531], [6.803, 7.535, 17.146], [1.028, 4.421, 16.405], [3.723, 2.47, 14.46], [5.941, 1.768, 17.772], [8.99, 2.503, 19.313], [5.813, 9.387, 17.65], [7.831, 5.592, 17.493], [3.013, 4.31, 14.372], [6.166, 4.492, 12.882], [3.922, 9.681, 16.362], [9.997, 1.889, 12.519], [2.872, 6.4, 14.647], [0.068, 9.435, 17.797], [5.247, 1.736, 12.028], [10.297, 4.36, 18.881]]}, "structure_after_r2SCAN": {"cell_angstrom": [10.5, 10.5, 29.0], "elements": "O O O Si O O Si Si O O O O O O Si O O Si Si O O O Si O O Si Si Si Si O O O Si Si O O O O O O O O O Si O Si O O O O O O Si Si Si O Si O Si O Si O O Si O Si Si O O O O O O O Hf Hf O O O Hf O O O Hf O Hf Hf O O O O Hf O Hf O O Hf O Hf O Hf O O Hf O Hf O O O O O O Hf O O O O Hf Hf Hf O O O O O Hf O Hf O O O Hf Hf Hf O O Hf O Hf O O O O O Hg Hg O Lu O O O Lu O O Hg Hg Lu Lu O O O O", "tags": "010101000100110001111001111100000010100001110011001100111000000011110011212111122111122221111111211112222122122221112211222111121211211221221121111111111111111111", "positions_angstrom": [[1.491, 1.993, 8.731], [5.449, 4.71, 15.807], [9.067, 2.102, 5.225], [3.689, 7.919, 14.187], [9.126, 8.83, 7.383], [1.632, 6.103, 11.644], [10.117, 4.784, 8.107], [3.852, 3.66, 6.394], [1.049, 8.034, 7.45], [5.163, 8.624, 10.011], [8.272, 7.332, 5.382], [5.706, 0.946, 7.952], [6.97, 1.832, 9.958], [0.368, 10.144, 8.856], [5.2, 6.271, 7.009], [8.322, 10.027, 5.188], [3.523, 3.583, 7.954], [0.444, 1.001, 9.731], [6.899, 4.957, 16.459], [2.223, 4.194, 10.172], [7.507, 7.838, 10.844], [2.605, 4.09, 5.482], [10.39, 8.672, 8.385], [1.044, 0.527, 11.232], [9.519, 6.553, 11.892], [6.601, 1.432, 11.525], [6.618, 9.132, 10.47], [0.874, 4.842, 10.96], [1.323, 4.971, 5.856], [8.034, 4.657, 5.579], [4.728, 7.453, 6.003], [4.507, 6.543, 8.456], [7.152, 0.854, 8.703], [3.943, 8.838, 6.299], [2.75, 7.778, 10.09], [4.949, 4.838, 6.304], [10.328, 4.913, 9.676], [9.481, 3.463, 7.403], [6.614, 1.457, 5.506], [8.233, 0.871, 7.484], [0.058, 4.29, 5.117], [7.349, 9.836, 9.22], [-0.108, 10.603, 13.556], [4.015, 7.958, 9.124], [1.112, 4.947, 7.484], [1.286, 8.006, 5.837], [9.703, 1.854, 10.135], [8.028, 4.963, 15.208], [4.82, 10.1, 5.872], [6.773, 6.34, 7.27], [0.336, 3.886, 12.057], [9.983, 7.715, 9.61], [9.26, 3.594, 5.786], [5.319, 1.043, 6.362], [2.286, 3.335, 8.882], [3.767, 7.49, 12.57], [0.396, 9.847, 12.236], [9.29, 6.03, 7.467], [9.034, 8.709, 5.758], [0.013, 8.662, 5.109], [8.076, 6.075, 6.386], [2.578, 8.879, 5.448], [1.52, 6.485, 5.359], [8.101, 0.973, 5.861], [6.526, 10.256, 11.626], [2.422, 7.508, 11.652], [9.122, 7.819, 10.994], [9.527, 9.276, 11.57], [3.565, 8.89, 7.878], [4.25, 2.17, 5.966], [-0.414, 8.221, 15.534], [7.709, 2.029, 12.486], [5.983, 6.376, 23.077], [7.631, 1.024, 18.551], [3.27, 6.613, 23.177], [3.756, 9.761, 19.527], [7.515, 8.381, 18.712], [1.673, 2.665, 19.369], [-0.753, 8.14, 19.979], [3.387, 2.71, 23.216], [7.294, 1.261, 23.219], [1.49, 5.308, 20.0], [6.997, 4.98, 20.088], [8.712, 9.826, 19.429], [8.451, 1.502, 15.807], [6.052, 8.303, 22.39], [0.488, 4.569, 21.608], [4.349, 8.326, 23.61], [9.568, 4.493, 23.196], [-0.329, 2.774, 17.704], [4.912, 7.696, 15.159], [8.281, 6.602, 19.461], [-0.21, 11.17, 19.893], [0.967, 4.442, 18.205], [7.298, 2.353, 20.914], [2.335, 8.207, 20.168], [8.645, 10.083, 23.012], [2.662, 10.951, 18.304], [3.164, 6.555, 19.421], [2.313, 8.575, 16.659], [0.738, 1.087, 18.166], [7.111, 9.061, 23.783], [7.398, 7.186, 21.246], [8.261, 6.113, 22.77], [4.778, 2.96, 21.783], [3.755, 2.733, 19.066], [1.801, 3.12, 22.134], [3.981, 6.4, 21.362], [7.444, 9.697, 16.133], [1.416, 6.026, 22.614], [2.065, 1.002, 23.376], [7.57, 10.017, 21.301], [5.472, 4.882, 21.628], [-0.361, 2.94, 14.306], [2.473, 10.625, 21.057], [7.522, 3.62, 17.158], [9.344, 7.773, 23.256], [3.26, 9.94, 22.846], [6.579, 0.927, 16.825], [4.228, 3.156, 15.92], [3.718, 4.66, 23.691], [4.578, 1.021, 23.336], [7.106, 4.3, 22.675], [1.451, 8.642, 12.248], [3.284, 9.531, 14.171], [9.353, 3.435, 15.942], [4.715, 1.148, 19.907], [8.472, 2.805, 22.553], [0.975, 11.116, 16.155], [-0.707, 1.355, 23.164], [2.749, 3.421, 17.237], [9.575, 10.171, 15.708], [5.914, 1.12, 21.71], [1.122, 7.152, 16.181], [4.545, 7.908, 18.802], [1.964, 8.353, 23.072], [0.774, 1.224, 21.643], [2.074, 6.143, 17.726], [0.38, 7.83, 21.865], [4.885, 9.774, 21.443], [-0.68, 2.98, 20.989], [9.575, 6.055, 21.222], [-0.078, 9.799, 21.979], [4.247, 4.582, 19.655], [4.192, 0.555, 13.08], [8.599, 5.864, 13.514], [4.894, 1.299, 15.4], [6.038, 8.198, 17.066], [0.276, 5.042, 16.234], [3.154, 3.022, 14.195], [5.157, 2.447, 17.63], [8.258, 3.175, 19.214], [5.053, 10.094, 17.491], [7.044, 6.236, 17.405], [2.411, 4.858, 14.095], [5.798, 4.704, 12.526], [3.113, 10.411, 16.222], [9.787, 2.074, 12.441], [2.32, 6.935, 14.528], [-0.699, 10.09, 17.694], [5.07, 1.897, 11.841], [9.525, 5.085, 18.75]]}, "run_times": ["melt and quench of 2 cells with the learned potential PET-MAD, 64 runs (162 atoms): 2,402 to 5,779 s each on 4 vCPUs (AMD EPYC, Intel Xeon).", "r²SCAN relaxation, 122 runs (162 atoms): 155 to 1,559 s each on 16 vCPUs (AMD EPYC, Intel Xeon).", "HSE06 single point, 3 runs (162 atoms): 502 to 911 s each on 16 vCPUs (AMD EPYC, Intel Xeon)."]}